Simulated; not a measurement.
{"formula": "Bi2MgTe4", "space_group": "R-3m", "property": "effective masses", "method": {"name": "r²SCAN+rVV10 without spin–orbit coupling or phonons, as the bare bands' conductivity masses, averaged over each edge's carriers at 300 K", "program": "The DFT code and BoltzTraP2 26.3.1", "known_error": "In our tests on two lead chalcogenides, of whose gaps spin–orbit coupling takes much, masses without it were about four times the measured ones or more."}, "notes": ["A carrier's mass is the harmonic mean over directions.", "The distance to the next band is the least at one k-point, among the states within 0.1 eV of the edge.", "Coordinates of k are in the reciprocal axes of the conventional cell.", "The remaining notes are on the crystal's structure and ground state.", "The ground state's two gaps alone don't show whether spin–orbit coupling has inverted the bands.", "Without spin–orbit coupling, the gap in r²SCAN+rVV10 of a compound of Pb, Bi or Po can be far wider than the real one, as it is in PbTe and Bi₂Te₃.", "With spin–orbit coupling a gap in r²SCAN+rVV10 is usually too narrow, unless the bands are inverted, so it needn't be nearer the real one than the gap without."], "caution": "Some of these results are doubtful; see the notes after them.", "structure": {"cell": {"a": 4.337, "c": 42.497}, "sites": [["Bi", "6c", 0, 0, 0.2455], ["Mg", "3a", 0, 0, 0], ["Te", "6c", 0, 0, 0.1282], ["Te", "6c", 0, 0, 0.3714]], "relaxed_in": "r²SCAN+rVV10", "starting_structure": "a calculated one from the Alexandria database"}, "values": {"electron_mass_mₑ": 0.26, "electron_masses_by_direction_mₑ": {"in the ab plane": 0.25, "along c": 0.31}, "electron_density_of_states_mass_mₑ": 0.64, "effective_density_of_conduction_states_at_300_K_per_cm3": 1.3e+19, "conduction_bottom_at": "zone-boundary point k = (0, 0.5, 1)", "distance_to_the_next_conduction_band_eV": 0.59, "hole_mass_mₑ": 0.65, "hole_masses_by_direction_mₑ": {"in the ab plane": 0.71, "along c": 0.56}, "hole_density_of_states_mass_mₑ": 0.72, "effective_density_of_valence_states_at_300_K_per_cm3": 1.5e+19, "valence_top_at": "Γ", "distance_to_the_next_valence_band_eV": 0.43}, "ground_state": {"method": "r²SCAN+rVV10", "program": "dft", "energy_above_hull_meV_per_atom": 12, "magnetic_order": "none"}, "notes_on_the_results": {"notes": ["Spin–orbit coupling, which is left out, takes much of HSE06's gap, so the real masses may be far from these, and even several times lighter.", "Spin–orbit coupling may invert these bands, which would make these masses false.", "With spin–orbit coupling the conduction bottom is at Γ, so the electrons' masses may differ from these."]}, "run_times": {"this_property": ["r²SCAN+rVV10 single point with band energies (7 atoms, 49 k-points, bands at 30 k-points): 9 s on 4 vCPUs (AMD EPYC).", "r²SCAN+rVV10 single point with band energies, 5 runs (7 atoms, 49 k-points): from 8 s (bands at 258 k-points) to 14 s (bands at 266 k-points) on 16 vCPUs (AMD EPYC), summing to 54 s.", "BoltzTraP2, band interpolation and Boltzmann transport (7 atoms, 4 bands, 712 irreducible k-points): 21 s on 4 vCPUs (AMD EPYC).", "Together these used 16 vCPU-minutes."]}}